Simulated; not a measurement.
{"formula": "MgSiO3", "space_group": "R-3", "property": "point defect", "of": {"defect": "Si vacancy"}, "method": {"name": "r²SCAN supercell at one k-point, searched from several starting structures in PBEsol, corrected for its size, and set against HSE06's band edges", "program": "VASP 6.6.1, with our DFT code for the band edges and the permittivity, and pydefect 0.10.1 for the correction", "known_error": "This sort of defect wasn't checked systematically, but donors' levels deeper than 0.1 eV were 0.4 eV from measured ones on average, and anion vacancies' 0.6 eV, and localised holes were up to 0.8 eV too deep; formation energies were 0.5 eV off for Schottky and Frenkel pairs, nearly all in halides, and a like calculation of neutral oxygen vacancies was 0.8 eV off."}, "notes": ["Charges from +4 to −4 were calculated, in a supercell of 80 atoms whose images lie 9.5 Å apart. There, at one mean-value k-point, away from Γ, VASP relaxed 76 defect structures with PBEsol, and then, with r²SCAN, the best at each charge that the defect held. A relaxation stops, often at its first step in the second functional, once it is predicted to gain under 4 meV more in the first or 8 meV in the second, and that gain is counted. One that runs out of steps may have up to 50 meV left. The size correction (after Kumagai and Oba) uses a static permittivity of 9.2 to 9.3 by axis.", "The remaining notes are on the crystal's structure and ground state.", "The gap in r²SCAN is typically 20 to 30% too narrow, by our tests."], "caution": "Some of these results are doubtful; see the notes after them.", "values": {"host_band_gap_eV": 8.13, "stable_charges": [-2, -3, -4], "further_charges_may_be_stable": true, "transition_levels": [{"charges": "-2/-3", "above_valence_band_eV": null, "below_conduction_band_eV": null}, {"charges": "-3/-4", "above_valence_band_eV": 5.08, "below_conduction_band_eV": 3.06, "kind": "hole localised at the defect"}], "formation_energy_with_fermi_level_at_valence_band_top_eV": {"0": 7.27, "-2": null, "-3": 15.56, "-4": 20.64}, "formation_energy_with_fermi_level_in_mid_gap_eV": 3.36, "growth_for_these_energies": {"favours_the_defect": "most", "chemical_potentials_from_elements_at_0_K_eV": {"Si": -6.86}, "in_equilibrium_with": ["the phases into which the crystal would decompose, in its place", "O₂ gas at 1000 K and 1 bar", "solid SiO₂ from the Materials Project"]}, "opposite_growth": {"chemical_potentials_from_elements_at_0_K_eV": {"Si": 0.0}, "in_equilibrium_with": ["the phases into which the crystal would decompose, in its place", "elemental Si"], "adds_to_formation_energy_eV": 6.86}, "unpaired_electrons": {"-2": 2, "-3": 1, "-4": 0}, "capture_of_a_carrier": {"charge_before": -3, "captures": "electron", "zero_phonon_line_eV": 3.06, "relaxation_energy_eV": 1.54, "mean_phonon_energy_meV": 82, "huang_rhys_factor": 18.9, "classical_barrier_to_nonradiative_capture_eV": 0.37, "emission_peak_if_radiative_eV": 1.52, "emission_width_at_300_K_eV": 0.87}}, "structure": {"cell": {"a": 4.731, "c": 13.562}, "sites": [["Mg", "6c", 0, 0, 0.1404], ["Si", "6c", 0, 0, 0.3422], ["O", "18f", 0.0113, 0.3807, 0.9264]], "relaxed_in": "r²SCAN", "starting_structure": "a calculated one from the Materials Project"}, "ground_state": {"method": "r²SCAN", "program": "our DFT code", "energy_above_hull_meV_per_atom": 109, "magnetic_order": "none"}, "notes_on_the_results": {"notes": ["Aligned by the mean electrostatic potential, HSE06's valence-band top lies 0.89 eV below r²SCAN's, and its conduction-band bottom 0.16 eV above r²SCAN's, whose gap is 7.09 eV with the supercell's settings. Unless it is said below, a deep level stays put while those edges move, so its depth changes by that edge's shift.", "At the level (−3/−4) the hole is localised on a single O (one with 2 Mg and 1 Si neighbours). Its energy is taken from the orbital that it empties, in the distorted cell with that orbital filled, since r²SCAN would spread it out, and moves with the valence-band top from r²SCAN to HSE06.", "At a charge of −4, its 6 nearest O (at first 1.76 to 1.83 Å away) move about 0.25 Å outwards. At a charge of −2, with two unpaired electrons and 72% of the atoms' spin on five O, its 6 nearest O (at first 1.76 to 1.83 Å away) move about 0.2 Å outwards. At a charge of −1, with three unpaired electrons and 79% of the atoms' spin on six O, its 6 nearest O (at first 1.76 to 1.83 Å away) move about 0.2 Å outwards. At a charge of 0, one O atom nearby moves 1.6 Å, into the empty site, and then has 2 O at 1.49 Å. At a charge of −3 the defect has the localised hole. 73% of its orbital is on one O, with 18% on another O nearby. The first O's bond to Si, of 1.67 Å, lengthens by 0.10 Å, and its 2 bonds to Mg, of 1.86 to 1.95 Å, lengthen by 0.08 Å.", "These energies put the crystal 102 meV per atom above its competing phases of other formulas, so it is taken as level with them, which narrows the chemical potentials' range or fixes them.", "At a charge of −3 the defect can capture an electron from the conduction-band bottom, which frees 3.06 eV. The atoms then move, by 1.5 amu^½ Å in mass-weighted distance, and give 1.54 eV to phonons, so the emission peaks at 1.52 eV. Of that relaxation, 0.49 eV is the correction for the cell's size, mostly for the ions' polarisation beyond it. The motion and its forces are only those within the cell. By the forces that set off that motion, the phonons' mean energy is 82 meV, and so the Huang–Rhys factor is 19. That makes the band 0.83 eV wide at half its height in the cold, and 0.87 eV at 300 K. The two states' parabolas cross 0.37 eV up, which is the classical barrier to capture without light. Any error in HSE06's gap passes into these energies. Stiff modes rule the phonons' mean energy, so the Huang–Rhys factor is a lower bound. In our tests in GaN, this method's emission peaks were 0.15 to 0.9 eV too low.", "At a charge of 0 at least one starting structure didn't settle, or rearranged the whole cell, and is left out. At a charge of −2 or above, the vacancy's holes can bond the anions around it in many ways. So further starting structures brought those anions together, or moved one towards the empty site. The most promising new structures, if any, were also relaxed in r²SCAN, and count where it finds them clearly lower. A still lower one isn't ruled out. At a charge of +1, r²SCAN's own state would be stable. It is left out, since this method can't put a further hole's energy on the same footing as the trapped first one's, so the defect may well turn positive.", "These further numbers aren't settled. States at a charge of +3, +2 and +1 aren't counted, since this method can't put a further, loosely held hole on the same footing as the trapped first one. If they are counted, then by r²SCAN's own states, at +4, +3, +2, +1, 0, −1, −2, −3 and −4, without the trapped one, (+3/+2) lies 0.59 eV above the valence-band top, (+2/+1) lies 0.83 eV above the valence-band top and (+1/0) lies 1.68 eV above the valence-band top.", "At a charge of −2 the second hole comes out 2.08 eV less deep than the first, but from plain r²SCAN, which tends to spread such carriers. So that charge may well lie lower, and its energy and levels aren't settled. With the Fermi level at the conduction-band bottom, Mg on Si's site and a distant vacancy of Mg together cost 4.8 eV less, so there this vacancy may turn into such a pair. By this method a hole also traps itself in the perfect crystal, by 0.93 eV, so no more than the rest of its depth binds it to the defect. Whether a charge more positive than −2 is stable isn't known, since that turns on an energy that this method can't give.", "These numbers aren't settled, and are only for information. With the Fermi level at the valence-band top, the formation energy came out at 9.67 eV at a charge of −1 and 12.56 eV at −2. Counted from the valence-band top, the runs put the level (0/−1) at 2.39 eV, the level (−1/−2) at 2.90 eV and the level (−2/−3) at 3.00 eV.", "O₂ is taken as no richer than at 1000 K and 1 bar, and all else is at 0 K. With the Fermi level less than 2.97 eV below the conduction-band bottom its energy is below zero, so it would form until it had pushed the Fermi level back. No growth is in equilibrium with so unstable a crystal. Its own atoms' chemical potentials are on average 0.10 eV higher than those that are used, and one element's may be many times that, which would shift the formation energies, but not the levels.", "The size correction reaches 5.4 eV, so the energy at a charge of −2 and −4 is less sure. Each charge's spin was chosen at a k-point that splits degenerate levels, and in PBEsol unless another came close there, so a higher one may be the true one. Only the nearest neighbours are listed, so longer bonds may be left out. HSE06 often makes so wide a gap too narrow, by a few tenths of an eV or, in the widest, by over 2 eV, so levels may lie further from one edge or both than is given, and one just inside the true gap may be missed. The edges' error also passes into the formation energies of charged states, and of those with a shallow or localised carrier.", "The remaining notes are on the crystal's structure and ground state.", "The crystal lies 109 meV per atom above another structure of this formula, a measured one (COD 1548551) in space group P2_1/c."]}, "run_times": {"this_property": ["Our DFT code, r²SCAN single point (10 atoms, 100 k-points): 5 s on 4 vCPUs (AMD EPYC).", "Our DFT code, HSE06 single point with band energies (10 atoms, 4×4×4 k-mesh, bands at 1 k-point): 11 s on 16 vCPUs (AMD EPYC).", "Our DFT code, r²SCAN single point with band energies (10 atoms, 6×6×6 k-mesh, bands at 4 k-points): 7 s on 4 vCPUs (AMD EPYC).", "Our DFT code, r²SCAN DFPT Γ-point phonons, permittivity and Born charges with their ground state (10 atoms, 100 k-points, further k-points of its own for the field's response): 11 s on 16 vCPUs (AMD EPYC).", "pydefect, finite-size charge corrections, 81 runs: 2 to 4 s each on 4 vCPUs, summing to 3.1 min.", "Its runs, timed or not, include those on the perfect crystal, and any on an element, but not those behind its hull of competing phases."]}}